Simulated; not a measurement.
{"formula": "Al2O3", "space_group": "C2/m", "property": "Seebeck coefficient against doping and temperature", "of": {"carriers": "electrons"}, "method": {"name": "Boltzmann equation at a constant relaxation time, on r²SCAN's bands with spin–orbit coupling", "program": "The DFT code and BoltzTraP2 26.3.1", "known_error": "In our only tests with gaps over 1 eV in r²SCAN, on three oxides and TiCoSb, whose gaps reach 2.2 eV, it fell short of all 14 measured coefficients, typically by a third. Our checks add no k-points between the lines that a note describes, so a value can occasionally be off by several times what they show, above all where many bands cross near an edge, as in a supercell."}, "notes": ["Each mass is that of one parabolic band with as many electrons and the same conductivity or Seebeck coefficient.", "The values without an axis are for grains of all orientations side by side. In so low a symmetry the axes are the conductivity's principal ones, which are found anew at each doping and temperature.", "While one sign of carrier conducts, the coefficient depends on how the relaxation time changes with energy, and not on its length. The second set of values has scattering in proportion to the density of states, which in doped crystals missed measurements by more, nearly always falling short, and sometimes had the wrong sign.", "The highest power factor is sought among the dopings of 10¹⁷ to 10²¹ per cm³ that give the coefficient the carriers' own sign, and leave the Fermi level within 0.5 eV of the gap.", "Doping only moves the Fermi level in the static crystal's bands, which is crude at 10²¹ per cm³. Phonon drag and polarons are left out, and whether the crystal can be so doped or so heated isn't calculated.", "The remaining notes are on the crystal's structure and ground state.", "A crystal with this formula and space group has been made, but this one began from another, predicted structure, and needn't have the same arrangement of atoms.", "The gap in r²SCAN is typically 20 to 30% too narrow, by our tests."], "caution": "Some of these results are doubtful; see the notes after them.", "structure": {"cell": {"a": 9.663, "b": 5.623, "c": 13.546, "beta": 90.57}, "sites": [["Al", "4e", 0.25, 0.25, 0], ["Al", "4i", 0.0027, 0, 0.1224], ["Al", "4i", 0.1664, 0, 0.6609], ["Al", "4i", 0.3246, 0, 0.2072], ["Al", "4i", 0.3329, 0, 0.4528], ["Al", "4i", 0.348, 0, 0.8396], ["Al", "8j", 0.0791, 0.2445, 0.34], ["O", "4i", 0.0037, 0, 0.7418], ["O", "4i", 0.1638, 0, 0.4063], ["O", "4i", 0.177, 0, 0.9165], ["O", "4i", 0.3211, 0, 0.0791], ["O", "4i", 0.3361, 0, 0.5874], ["O", "4i", 0.4945, 0, 0.7475], ["O", "8j", 0.0846, 0.2477, 0.5938], ["O", "8j", 0.0953, 0.2509, 0.0862], ["O", "8j", 0.2394, 0.2711, 0.2544]], "relaxed_in": "r²SCAN", "starting_structure": "a calculated one from the Alexandria database"}, "values": {"net_doping_per_cm3": [1e+18, 1e+19, 1e+20, 1e+21], "seebeck_coefficient_microvolt_per_K": {"300 K": [-376, -188, -56, null], "600 K": [-466, -271, -104, null], "900 K": [-518, -321, -140, null]}, "seebeck_coefficient_with_scattering_by_density_of_states_microvolt_per_K": {"300 K": [-332, -149, -34, null], "600 K": [-419, -226, -69, null], "900 K": [-469, -274, -100, null]}, "seebeck_coefficient_by_axis_microvolt_per_K": {"best conducting": {"300 K": [-376, -188, -56, null], "600 K": [-466, -272, -106, null], "900 K": [-520, -324, -145, null]}, "second": {"300 K": [-376, -188, -56, null], "600 K": [-467, -272, -106, null], "900 K": [-520, -324, -145, null]}, "third": {"300 K": [-376, -188, -55, null], "600 K": [-464, -270, -99, null], "900 K": [-512, -315, -130, null]}}, "conductivity_over_relaxation_time_1e18_per_ohm_m_s": {"300 K": [0.069, 0.69, 6.5, null], "600 K": [0.067, 0.67, 6.4, null], "900 K": [0.065, 0.64, 6.2, null]}, "conductivity_over_relaxation_time_by_axis_1e18_per_ohm_m_s": {"best conducting": {"300 K": [0.07, 0.7, 6.6, null], "600 K": [0.068, 0.68, 6.5, null], "900 K": [0.067, 0.66, 6.4, null]}, "second": {"300 K": [0.069, 0.68, 6.5, null], "600 K": [0.067, 0.67, 6.4, null], "900 K": [0.065, 0.65, 6.3, null]}, "third": {"300 K": [0.068, 0.68, 6.4, null], "600 K": [0.066, 0.65, 6.2, null], "900 K": [0.063, 0.62, 5.8, null]}}, "fermi_level_above_the_conduction_band_bottom_eV": {"300 K": [-0.05, 0.02, 0.19, null], "600 K": [-0.15, -0.02, 0.17, null], "900 K": [-0.27, -0.09, 0.15, null]}, "conductivity_mass_in_electron_masses": {"300 K": [0.41, 0.41, 0.43, null], "600 K": [0.42, 0.42, 0.44, null], "900 K": [0.44, 0.44, 0.46, null]}, "seebeck_mass_in_electron_masses": {"300 K": [0.4, 0.4, 0.41, null], "600 K": [0.4, 0.4, 0.4, null], "900 K": [0.4, 0.4, 0.4, null]}, "highest_power_factor_over_relaxation_time_1e10_W_per_m_K2_s": {"300 K": 2.6, "600 K": 7.1, "900 K": 12}, "doping_at_that_power_factor_per_cm3": {"300 K": 2e+19, "600 K": 6e+19, "900 K": 9e+19}, "seebeck_coefficient_at_that_power_factor_microvolt_per_K": {"300 K": -131, "600 K": -137, "900 K": -146}, "gap_of_these_bands_eV": 4.89}, "ground_state": {"method": "r²SCAN", "program": "dft", "energy_above_hull_meV_per_atom": 53, "magnetic_order": "none"}, "notes_on_the_results": {"notes": ["The bands have a gap of 4.89 eV, against a gap of 4.89 eV without spin–orbit coupling.", "The sums count the calculated bands' states within 1.2 eV of the band edges, with BoltzTraP2's limit on the Fermi function's argument (fd._FD_XMAX) set to 60. For the second set, our script finds the mean squared velocity at each energy in bins of 0.005 meV, on up to eight randomly shifted k-meshes.", "BoltzTraP2 interpolated the bands from 876 k-points that symmetry leaves distinct, and misses further points near the edges by about 1 meV. The crystal's lattice planes lie up to 13.5 Å apart, so each k-point near a band edge was put on a line of 16 across the zone, at right angles to those planes. As a check, the sums were repeated with lines of half as many, and with a Fourier series that is smoother from one line to the next, each time with other random shifts. That changes the given tables of Seebeck coefficients and conductivities by 1% or less, with a coefficient's size taken as at least 86 μV/K and at most 500.", "A null Seebeck coefficient at one doping is where the Fermi level would lie over 0.5 eV beyond the gap, which wasn't calculated.", "The remaining notes are on the crystal's structure and ground state.", "The crystal lies 53 meV per atom above another structure of this formula, a measured one (COD 2300448) in space group R-3c."]}, "run_times": {"this_property": ["r²SCAN+SOC single point with band energies, 3 runs (40 atoms, 32 k-points): from 45 s (bands at 39 k-points) to 1.7 min (bands at 147 k-points) on 16 vCPUs (Intel Xeon), summing to 3.3 min.", "r²SCAN+SOC single point with band energies, 4 runs (40 atoms, 32 k-points): from 3.7 min to 12 min (both of those: bands at 170 k-points) on 16 vCPUs (Intel Xeon), summing to 26 min.", "BoltzTraP2, band interpolation and Boltzmann transport, 3 runs (40 atoms, 9 bands): from 10 s (444 irreducible k-points) to 21 s (876 irreducible k-points) on 4 vCPUs (AMD EPYC), summing to 52 s.", "Together these used 7.8 vCPU-hours."]}}